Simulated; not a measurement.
{"formula": "CoSnF6", "space_group": "R-3", "property": "surface energy and band edges", "of": {"face": "(0 0 0 1)", "termination": "half a plane of Co, with 3 F at 1.17 Å beneath it as cut"}, "method": {"name": "r²SCAN+U (U = 2.3 eV on Co) on a slab", "program": "dft", "known_error": "Magnets with a gap are untested, and on ten faces of other crystals ionisation energies were on average 0.8 eV too low in r²SCAN and 0.4 eV off in HSE06, and up to 1.7 and 1.1 too low. No slab in those tests had a U."}, "notes": ["The slab was started in the crystal's magnetic order, and no other was tried at the face.", "The moments are sizes, for each element's outermost atoms, however deep those lie. Each is within a sphere whose radius is about 0.4 of its atom's shortest bond, so a change in that bond at the face changes the value by that alone.", "The cut leaves half of one plane on each side, and a face that ends in a whole plane can have very different values.", "The cut breaks 12.9 Co–F (2.04 Å) bonds per nm², for the two new faces together.", "The slab is bare and stoichiometric. A learned potential (PET-OMat) chose its cut and starting positions, from which r²SCAN+U relaxed it, with its middle held. A reconstruction may have been missed.", "The values leave out spin–orbit coupling.", "The remaining notes are on the crystal's structure and ground state.", "In our tests on five chlorides and bromides, the gap in r²SCAN with a U was up to 1.5 eV too narrow. We have tested no fluoride, whose gap may be several eV too narrow.", "r²SCAN+U can choose the wrong magnetic order, or give one to a crystal that really has none."], "caution": "Some of these results are doubtful; see the notes after them.", "values": {"surface_energy_J_per_m2": 0.68, "ionisation_energy_eV": 8.99, "electron_affinity_eV": 5.66, "gap_at_face_eV": 3.33, "tensile_surface_stress_averaged_over_directions_N_per_m": 0.1, "outer_atoms_move_out_from_slab_middle_A": {"Co": -2.29}, "moment_within_spheres_of_topmost_atoms_μB": {"Co": 2.61}, "their_moment_within_spheres_in_the_crystal_μB": {"Co": 2.66}}, "structure": {"cell": {"a": 5.183, "c": 13.849}, "sites": [["Co", "3a", 0, 0, 0], ["Sn", "3b", 0, 0, 0.5], ["F", "18f", 0.0066, 0.3738, 0.2489]], "relaxed_in": "r²SCAN+U (U = 2.3 eV on Co)", "starting_structure": "a calculated one from the Materials Project", "slab": {"atoms": 96, "thickness_A": 27.7, "surface_cell": {"a": 5.18, "b": 8.98, "gamma": 90.0}}}, "ground_state": {"method": "r²SCAN+U", "program": "dft", "energy_above_hull_meV_per_atom": 0, "magnetic_order": "antiferromagnetic"}, "notes_on_the_results": {"notes": ["Relaxing forms new Co–F bonds of 2.07 Å in place of severed ones.", "It moves Co atoms by up to 2.3 Å, so the values are of a face that has rearranged, and may no longer end as it was cut.", "A calculation of the band edges in HSE06 failed.", "In the slab's middle, the orbitals that have a U started from the crystal's own filling. Near its faces they went on from a thinner slab's, which had started from that too. The free atoms were slightly shaken. Some or all of the outer Co ions ended in another filling than the crystal's. The outer ions' other fillings weren't searched, and one may lie lower."]}, "run_times": {"this_property": ["The learned potential PET-OMat, first guess at the structure, which DFT may not use (16 atoms): 9 s on 4 vCPUs (Intel Xeon).", "The learned potential PET-OMat, screening and relaxations of candidate slabs, 4 runs: from 66 s (at most 96 atoms, 1 face) to 8.7 min (at most 96 atoms, 13 faces) on 16 vCPUs, summing to 14 min.", "r²SCAN+U relaxation in a fixed cell, 9 runs (spin-polarised): from 22 s (16 atoms, 56 k-points, 5 steps) to 6.2 min (96 atoms, 8 k-points, cell with vacuum, 6 steps) on 16 vCPUs, summing to 29 min.", "r²SCAN+U single point (16 atoms, 56 k-points, spin-polarised): 24 s on 4 vCPUs (AMD EPYC).", "r²SCAN+U single point, 11 runs (spin-polarised): from 16 s (16 atoms, 72 k-points) to 5.1 min (96 atoms, 12 k-points, cell with vacuum) on 16 vCPUs (AMD EPYC), summing to 15 min.", "r²SCAN+U single point with band energies, 3 runs (spin-polarised, cell with vacuum): from 3.8 min (80 atoms, 8 k-points, bands at 22 k-points) to 6.5 min (96 atoms, 12 k-points, bands at 29 k-points) on 16 vCPUs (AMD EPYC), summing to 16 min.", "r²SCAN+U single point with band energies (16 atoms, 32 k-points, bands at 1 k-point, spin-polarised): 11 s on 4 vCPUs (AMD EPYC).", "HSE06 single point (16 atoms, 32 k-points, spin-polarised): 24 s on 16 vCPUs (AMD EPYC).", "HSE06 single point (48 atoms, 6 k-points, spin-polarised, cell with vacuum): 1.8 h on 16 vCPUs (AMD EPYC).", "HSE06 single point, unfinished, 2 runs (64 atoms, spin-polarised, cell with vacuum): 6.7 h (6 k-points) and 10 h (3 k-points) on 16 vCPUs (AMD EPYC).", "Together these used 315 vCPU-hours.", "These runs were for 3 cuts of its faces together."]}}